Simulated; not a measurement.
{"formula": "Mg3ZrZn4", "space_group": "P4/mmm", "property": "Bader charges", "method": {"name": "r²SCAN, with Bader's analysis of the density", "program": "our DFT code", "known_error": "In our tests on over 100 crystals, our DFT code's and VASP's mean charges of an element differed by 0.01 e in the median, and by about 0.3 e at most, in perchlorates, where our DFT code's match a calculation with all the electrons."}, "notes": ["A Bader charge is not an oxidation state: in a salt it's usually smaller, and in an alloy it also counts how the atoms share the space.", "Our own script averages the atoms' charges, and gives any maximum of the density on a bond between two like atoms of a non-metal or metalloid to those atoms.", "Electrons between the atoms, as in an electride, count as an atom's unless the density has a maximum there."], "structure": {"cell": {"a": 4.488, "c": 6.898}, "sites": [["Mg", "1a", 0, 0, 0], ["Mg", "1b", 0, 0, 0.5], ["Mg", "1c", 0.5, 0.5, 0], ["Zr", "1d", 0.5, 0.5, 0.5], ["Zn", "4i", 0, 0.5, 0.2458]], "relaxed_in": "r²SCAN", "starting_structure": "a calculated one from the Alexandria database"}, "values": {"mean_charges_e": {"Mg": 1.54, "Zr": 1.1, "Zn": -1.43}, "mean_basin_volumes_Å3": {"Mg": 6.3, "Zr": 17.3, "Zn": 25.7}}, "ground_state": {"method": "r²SCAN", "program": "our DFT code", "energy_above_hull_meV_per_atom": 46, "magnetic_order": "none"}, "run_times": {"this_property": ["Our DFT code, r²SCAN single point with Bader charges (8 atoms, 640 k-points): 15 s on 4 vCPUs (AMD EPYC)."]}}